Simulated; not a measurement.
{"formula": "HfVSn", "space_group": "P4/nmm", "property": "Mössbauer parameters", "of": {"nucleus": "119Sn"}, "method": {"name": "r²SCAN", "program": "dft", "known_error": "In our tests its isomer shifts missed 27 measured ones by 0.12 mm/s on average, and its splittings were typically a quarter off, and too large for tin(II)."}, "notes": ["The parameters are for atoms at rest. Velocities are for the γ ray of 23.87 keV. The splitting has the sign of eQVzz, for the excited level's tabulated quadrupole moment Q of −132 mb (Stone, IAEA, INDC(NDS)-0833, 2021).", "The hyperfine field rests on the calculated magnetic order, leaves out its orbital and dipolar parts, and isn't given as a value. At Sb in Pd₂MnSb it was 15% too large (Phys. Rev. C 13, OSTI 7362589).", "The isomer shift is against CaSnO₃ or SnO₂, from the density at the nucleus by a straight line that is fitted to the measured shifts of 27 sites. How well it ranks similar crystals hasn't been tested.", "Spin–orbit coupling is left out, which can move the gradients at and beside Hf and Sn. In our tests it moved some heavy elements' by next to nothing, and Bi's in Bi₂Se₃ by over half.", "The gradients are those of the magnetic state, whose order, uneven filling of the orbitals or slight distortion can give a site a gradient or an asymmetry that the structure's symmetry forbids.", "The remaining notes are on the crystal's structure and ground state.", "r²SCAN's large moments on V made several metals' volumes over 5% too large in our tests."], "caution": "The crystal's structure or ground state is in some doubt; see the notes after the results.", "structure": {"origin_choice": 2, "cell": {"a": 3.899, "c": 7.695}, "sites": [["Hf", "2c", 0.25, 0.25, 0.3677], ["V", "2a", 0.75, 0.25, 0], ["Sn", "2c", 0.25, 0.25, 0.7464]], "relaxed_in": "r²SCAN", "starting_structure": "a calculated one from the Alexandria database"}, "values": {"sites": {"Sn": {"isomer_shift_mm_per_s": 1.6, "quadrupole_splitting_mm_per_s": 0.1, "Vzz_1e21_V_per_m2": -1.26, "asymmetry": 0, "Vzz_axis": "along c (towards a neighbouring Hf)", "contact_hyperfine_field_T": null}}}, "ground_state": {"method": "r²SCAN", "program": "dft", "energy_above_hull_meV_per_atom": 78, "magnetic_order": "antiferromagnetic"}, "notes_on_the_results": {"notes": ["At Sn the calculation gives a contact hyperfine field of zero.", "By Löwdin's projections, Sn's valence shell holds 1.29 s and 3.30 p electrons, of which the p orbital along the axis of Vzz holds 1.13 electrons, and the two across it 1.08 each on average. These counts move charge from anions to cations, so they compare only between sites with like neighbours, and to about 0.03 electron. In our tests an imbalance of under 0.2 electron followed the gradient poorly. In a few test crystals an s electron was worth about +3.6 mm/s of shift, and a p electron −0.4.", "The remaining notes are on the crystal's structure and ground state.", "Only some starts reach its moments, and DFT often gives such a metal moments that the real one lacks, so this one's may not be real."]}, "run_times": {"this_property": ["r²SCAN single point with electric field gradients, 2 runs (12 atoms, spin-polarised): 16 s (768 k-points) and 36 s (392 k-points) on 16 vCPUs.", "r²SCAN single point (12 atoms, 392 k-points, spin-polarised): 61 s on 16 vCPUs (Intel Xeon).", "Together these used 30 vCPU-minutes."]}}